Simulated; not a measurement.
{"fragment": "Mo(CH2CHCH2)Cp(CO)", "formula": "MoC9H10O", "abbreviations": {"Cp": "cyclopentadienyl, C5H5"}, "face": "Mo(111)", "about": "Part of a network of reactions for the thermal atomic layer deposition of Mo on itself. The slab was cut from the crystal at rev-vdW-DF2's lattice (a = 3.149 Å), and is 9.7 Å thick, with its lowest 50% of atoms held. In rev-vdW-DF2 its surface energy is 8% above that of the lowest face that was tried, (110). In rev-vdW-DF2's tests of this slab with Cl, CO and an adatom, a finer k-mesh than the energies' moved an energy of adsorption by up to 0.03 eV (1.5%), a wider cell (where the site was the same) by 0.010 eV (0.6%), and more held layers by 0.06 eV (3.7%), where the percentages are of those energies' mean size.", "method": "Plane-wave PAW DFT. rev-vdW-DF2 made the structures and vibrations, from starts that learned potentials proposed, and r²SCAN+rVV10, optB88-vdW and RPBE are single points on those structures. optB88-vdW is close kin to rev-vdW-DF2, so their agreement shows little, and RPBE has no dispersion, so it binds large fragments too weakly. A star marks what is adsorbed. Each fragment is alone in its cell on a clean face, where a film that grows is crowded and rough. Energies are electronic, with no zero-point energy unless they say so. The slab is Mo108, with its lowest 54 atoms held, in a cell of 1.55 nm² by 27.5 Å, with a dipole correction. Its k-mesh is 2×2 shifted for structures and 2×2 shifted for energies, which are extrapolated from a Gaussian smearing of 0.2 eV. Each energy had a search for lower electronic states. rev-vdW-DF2's also tested for a magnet, and the other methods have spin only where it found one. Free molecules and solids were relaxed in rev-vdW-DF2 too, in cells and meshes of their own, and each method has one cutoff for them and the slab. Atoms count as bonded within 1.22 times the sum of their covalent radii plus 0.1 Å, and hollows of different stacking aren't told apart. Wavenumbers are with the slab held still, so by the reduced mass the stretch of a bond to one of its atoms is too low, by up to about half where that atom is much the lighter.", "search": "The learned potential PET-MAD relaxed 112 starts, which were made by docking it at random sites. It then tried 96 changes to the lowest. Another learned potential relaxed 144 more starts. DFT relaxed 4 of the proposed structures.", "known_errors": ["Against 9 binding energies of H, O and small molecules on Ru, Rh and Ir, derived from measurements, the mean absolute error was 0.33 eV (29% of the mean size) in rev-vdW-DF2, 0.49 (43%) in r²SCAN+rVV10, 0.33 (29%) in optB88-vdW and 0.29 (25%) in RPBE. In rev-vdW-DF2, all of them were too strong. RPBE's error is mostly that of NH₃ and two alkanes, which it binds too weakly or not at all. In rev-vdW-DF2, 7 differences between them of over 0.2 eV (0.61 on average) were 25% off, and 100% had the right sign. So rev-vdW-DF2 missed our pass mark (0.2 eV and 25%, with differences under 50% off and 85% right in sign). Trends between faces are barely tested. No measured case had a halogen, a precursor or a large ligand, or was on Mo or a compound.", "In all 26 whole reactions that were checked against tabulated enthalpies (of metal halides, carbonyls and RuO₄), all four methods put the way from the gaseous precursor to the film too far uphill, by a mean 1.6 to 1.9 eV a molecule (47% to 57% of the mean size). Their spread doesn't show this error, and how it's shared among the steps is unknown.", "A random 75 early fragments were searched again, about three times as hard and from another seed. In rev-vdW-DF2 that found a state over 0.1 eV lower (3% of a mean formation energy) in 6 of them, by at most 0.8 eV. The larger ones among them had had about 50 to 65 starts on PET-MAD, where later ones have 112."], "first_starts_that_became_something_else_on_PET-MAD": {"MoH(cyclo[CCHCHCHCH])(CH2CHCH2)(CO)*": 7, "MoCp(CO)* + CH2CHCH2*": 3, "Mo(CH2CHCH2)(Cp)* + CO*": 2, "Mo(CH2CHCH)Cp(CO)* + H*": 2, "others": 4}, "formation_energy_eV": {"reaction": "Mo(solid) + 9 CH4(g) + H2O(g) → Mo(CH2CHCH2)Cp(CO)* + 14 H2(g)", "rev-vdW-DF2": 6.39, "r²SCAN+rVV10": 7.18, "optB88-vdW": 6.49, "RPBE": 9.99, "range": "3.60 eV, 48% of their mean size (0.79 eV without RPBE)", "signs": "agree"}, "in_rev-vdW-DF2": {"bonded": "Mo to 7 Mo; C to 1 Mo (×6); H to 1 Mo (×2); C to 2 Mo (×2); O to 2 Mo", "bonds_to_the_slab_Å": {"Mo1–Mo(s)": [2.63, 2.66, 2.91, 2.92, 2.99, 3.04, 3.31], "C2–Mo(s)": [2.31], "H4–Mo(s)": [2.11], "C7–Mo(s)": [2.44, 2.45], "H9–Mo(s)": [2.06], "C10–Mo(s)": [2.4], "C12–Mo(s)": [2.43], "C14–Mo(s)": [2.38], "C16–Mo(s)": [2.3], "C18–Mo(s)": [2.33], "C20–Mo(s)": [2.06, 2.15], "O21–Mo(s)": [2.21, 2.26]}, "own_bonds_Å": {"Mo1–C2": 2.39, "C2–H4": 1.14, "Mo1–C5": 2.17, "C2–C5": 1.45, "Mo1–C7": 2.33, "C5–C7": 1.46, "C7–H9": 1.17, "C10–C12": 1.43, "C12–C14": 1.41, "Mo1–C16": 2.5, "C14–C16": 1.44, "C10–C18": 1.42, "C16–C18": 1.44, "Mo1–C20": 2.17, "C20–O21": 1.32}, "bader_charge_e": -1.91, "bader_charges_e": {"Mo1": 0.74, "C2": -0.37, "C5": -0.17, "C7": -0.39, "C10": -0.15, "C12": -0.12, "C14": -0.13, "C16": -0.25, "C18": -0.12, "C20": -0.08, "O21": -1.13}, "work_function_eV": {"clean": 4.27, "with_it": 3.84}, "d_band_centre_of_the_bonded_atoms_when_clean_eV": -0.16, "largest_move_of_a_slab_atom_Å": 0.37, "wavenumbers_cm-1": "87 100 118 136 152 164 188 203 231 236 248 289 296 303 333 348 362 399 451 514 529 563 570 682 710 748 752 771 786 799 805 849 867 928 948 955 986 1021 1026 1045 1076 1090 1093 1096 1145 1213 1271 1308 1309 1351 1355 1385 1394 2167 2497 2850 2879 3006 3041 3069 3081 3129 3170", "poses_and_their_eV_above_it_on_the_structures_mesh": [["Mo to 7 Mo; C to 1 Mo (×6); H to 1 Mo (×2); C to 2 Mo (×2); O to 2 Mo", 0.0], ["Mo to 7 Mo; C to 2 Mo (×4); C to 1 Mo (×4); H to 1 Mo; O to 2 Mo", 0.11], ["Mo to 7 Mo; C to 2 Mo (×5); H to 1 Mo (×2); C to 1 Mo (×2); O to 2 Mo", 0.31], ["Mo to 7 Mo; C to 2 Mo (×5); H to 1 Mo (×2); C to 1 Mo (×2); O to 1 Mo", 0.43]], "structure_Å": "Mo1 0.00 0.00 1.08; C2 1.86 0.90 2.29; H3 1.72 1.70 3.03; H4 2.95 0.87 1.96; C5 1.40 -0.43 2.68; H6 1.06 -0.66 3.70; C7 1.67 -1.49 1.72; H8 1.50 -2.52 2.10; H9 2.78 -1.43 1.35; C10 -3.69 2.26 2.15; H11 -4.76 2.45 2.10; C12 -2.67 3.27 2.13; H13 -2.82 4.34 1.99; C14 -1.42 2.65 2.35; H15 -0.46 3.15 2.45; C16 -1.65 1.23 2.50; H17 -0.96 0.51 2.98; C18 -3.07 1.01 2.38; H19 -3.56 0.04 2.48; C20 -1.43 -1.63 1.26; O21 -2.73 -1.78 1.42; Mo(s) 0.01 0.25 -1.54; Mo(s) 0.03 2.81 -0.67; Mo(s) 2.28 -1.07 -0.62; Mo(s) -2.22 -1.02 -0.65; Mo(s) -2.24 1.70 0.32; Mo(s) 0.08 -2.49 0.16; Mo(s) 2.23 1.63 0.13; Mo(s) -4.38 -2.37 0.08"}, "notes_on_the_results": {"doubts": ["It has a ring that lies on the slab, and holds its Mo by only one carbon, so it's well on the way to splitting."]}, "run_times": ["a search for a fragment's poses with the learned potential PET-MAD (129 atoms): 1,697 s on 16 vCPUs (AMD EPYC).", "relaxations with a learned potential, and not DFT (129 atoms): 39 s on one shared H100.", "rev-vdW-DF2 relaxation of a slab, 5 runs (108 to 129 atoms): 110 to 908 s each on 16 vCPUs (AMD EPYC, Intel Xeon).", "rev-vdW-DF2 single point on a slab, with a search for lower electronic states, 3 runs (108 to 129 atoms): 54 to 916 s each on 16 vCPUs (AMD EPYC, Intel Xeon).", "r²SCAN+rVV10 single point on a slab, with a search for lower electronic states, 2 runs (108 to 129 atoms): 330 to 371 s each on 16 vCPUs (AMD EPYC, Intel Xeon).", "optB88-vdW single point on a slab, with a search for lower electronic states, 2 runs (108 to 129 atoms): 64 to 90 s each on 16 vCPUs (AMD EPYC).", "RPBE single point on a slab, with a search for lower electronic states, 2 runs (108 to 129 atoms): 70 to 208 s each on 16 vCPUs (AMD EPYC, Intel Xeon).", "rev-vdW-DF2 force constants of an adsorbate by finite differences in the DFT code, 4 runs (129 atoms): 1,517 to 3,476 s each on 16 vCPUs (AMD EPYC, Intel Xeon)."]}